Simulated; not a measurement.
{"formula": "Rb2NaCu2Br6", "space_group": "C2/m", "property": "magnetic ground state among collinear orders", "method": {"name": "r²SCAN+rVV10", "program": "dft", "known_error": "On oxides and halides that come out as metals without a U in our tests, it told rightly whether a magnet has a net moment or is an antiferromagnet in 25 of 44, and gave moments to 32 of 38 that have no magnetic order. Its competing phases and elements may have used any of our builds. Put on one zero, their energies agreed within 0.13 meV per atom in nine of ten, but about one magnetic run in fifty ended in another state."}, "notes": ["The moments are spins alone, and a site's is that within a sphere whose radius is about 0.4 of its atom's shortest bond.", "A label such as Br2 counts that element's sites, in the structure's order.", "r²SCAN binds monovalent Cu in halides too weakly against divalent Cu and the metal, by 0.3 to 0.5 eV for each Cu atom in our tests against measurement. So it makes the real CuCl, CuBr and CuI unstable, and halides with less Cu too stable.", "Without a U, r²SCAN+rVV10 can turn an insulating oxide or halide with moments into a metal.", "r²SCAN+rVV10 can give a metal moments that are too large, or that the real one lacks, and can choose the wrong order."], "caution": "Some of these results are doubtful; see the notes after them.", "values": {"magnetic_order": "ferromagnetic", "kind_of_order_is_decided_in_this_method": false, "net_moment_μB_per_formula_unit": 1.0, "magnetisation_T": 0.034, "site_moments_μB": {"Cu": 0.29, "Br2": 0.05}, "spin_polarisation_at_fermi_level_percent": -100, "whole_band_gap_of_the_insulating_spin_eV": 3.37, "list_of_orders": [{"order": "spins opposed in all of the Cu–Cu pairs at 2.85 Å, none at 5.62 Å and all at 6.25 Å", "energy_meV_per_magnetic_atom": -1.6}, {"order": "spins opposed in all of the Cu–Cu pairs at 2.85 Å, all at 5.62 Å and none at 6.25 Å", "energy_meV_per_magnetic_atom": -1.5}, {"order": "spins opposed in all of the Cu–Cu pairs at 2.85 Å, all at 5.62 Å and all at 6.25 Å", "energy_meV_per_magnetic_atom": -1.1}, {"order": "spins opposed in none of the Cu–Cu pairs at 2.85 Å, none at 5.62 Å and all at 6.25 Å", "energy_meV_per_magnetic_atom": -0.4}, {"order": "parallel spins", "energy_meV_per_magnetic_atom": 0}]}, "structure": {"cell": {"a": 13.416, "b": 7.359, "c": 8.042, "beta": 119.77}, "sites": [["Rb", "4i", 0.2269, 0, 0.719], ["Na", "2a", 0, 0, 0], ["Cu", "4i", 0.4463, 0, 0.296], ["Br", "4i", 0.2487, 0, 0.1623], ["Br", "8j", 0.0545, 0.2474, 0.3123]], "relaxed_in": "r²SCAN+rVV10", "starting_structure": "a calculated one from the Alexandria database"}, "ground_state": {"method": "r²SCAN+rVV10", "program": "dft", "energy_above_hull_meV_per_atom": 47}, "notes_on_the_results": {"notes": ["By their coarse meshes of k-points, the list's energies can be several meV off.", "The polarisation is averaged over about 0.1 eV, and is negative since it favours the minority spin.", "The magnetic order is undecided, since the lowest states are too close to rank with confidence. One of them has opposed spins and no net moment, and the values are for another.", "This is the lowest state found from 19 collinear starts. The list's distances and energies, per Cu, are from rougher runs with fewer k-points, on the structure relaxed from parallel spins. With the full k-points, and relaxed only where that promised a gain, the best other state lies 0.8 meV per Cu higher. The list leaves out further states, from −0.3 up.", "The ground state's Fermi level lies about 0.3 eV below a gap of about 2.7 eV, with 1 hole between them for every 11 atoms. It is a half-metal, with its gap in the majority spin."]}}